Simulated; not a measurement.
{"formula": "La3Co13B2", "space_group": "P6/mmm", "property": "orbital make-up of the electronic states", "method": {"name": "r²SCAN, with Löwdin's projections of the states", "program": "our DFT code", "known_error": "In our tests on 61 crystals, our DFT code and VASP agreed within 0.05 eV on a centre and 1 point on a share nine times in ten, but another choice of orbitals often changes a share by 10 to 60% of itself, and typically moves a centre by 0.1 eV, or by 0.3 for an early metal's d and 0.7 for a metal's p."}, "notes": ["Our DFT code projects the states on free atoms' orbitals, made orthogonal by Löwdin's method, and our own script averages over energy, so counts and shares are approximate.", "A shell's centre is the mean energy of the middle 80% of its filled states, over all its element's atoms, and its marks are the means around their 10% and 90% points. Its count includes its share of the bonds, so a formally empty shell has one too.", "Energies are from the Fermi level, and states are counted down to −12 eV, or −17 for La 5d and B 2p. A shell may have gaps between its marks, so its centre is a mean and needn't be a level. Weight in a distant band can pull a mark far out, and the centre too.", "Densities of states are of both spins, and are converged to about 5%, except beside narrow peaks and in dips. Those at the Fermi level are averaged over about 0.1 eV, so beside a steep edge they take in its tail.", "The rest of the states lies in shells that aren't named, such as most elements' outer s, or in no orbital, as between the atoms. Most metals' empty p shells aren't projected on, so their neighbours' counts and shares take in part of that weight.", "The d shell of La is wide enough to take in part of the neighbours' states, so its weight in the filled states and at the Fermi level can be too high.", "The f shell of La is empty in the free atom, so its count is mixed in from other states, and its weight in the filled states and at the Fermi level depends much on the projection.", "The remaining notes are on the crystal's structure and ground state.", "r²SCAN puts the magnetic metals Cr, Fe and Co too low in energy beside many of their compounds, so one that has been made can seem unstable, most of all where that element is among its competing phases.", "r²SCAN can give a metal moments that are too large, or that the real one lacks, and can choose the wrong order."], "structure": {"cell": {"a": 5.159, "c": 10.553}, "sites": [["La", "1a", 0, 0, 0], ["La", "2e", 0, 0, 0.319], ["Co", "3g", 0.5, 0, 0.5], ["Co", "4h", "1/3", "2/3", 0.3215], ["Co", "6i", 0.5, 0, 0.135], ["B", "2c", "1/3", "2/3", 0]], "relaxed_in": "r²SCAN", "starting_structure": "a guess, made by putting other elements into another crystal's structure, and relaxing or resizing it with learned potentials"}, "values": {"filled_shells": {"La 5d": {"electrons_per_atom": 2.5, "centre_eV": -2.94, "lower_mark_eV": -6.1, "upper_mark_eV": -0.7}, "La 4f": {"electrons_per_atom": 0.3, "centre_eV": -1.93, "lower_mark_eV": -4.2, "upper_mark_eV": -0.3}, "Co 3d": {"electrons_per_atom": 7.8, "centre_eV": -2.45, "lower_mark_eV": -4.4, "upper_mark_eV": -0.7}, "B 2p": {"electrons_per_atom": 2.7, "centre_eV": -3.91, "lower_mark_eV": -6.5, "upper_mark_eV": -1.4}}, "states_at_the_fermi_level_per_eV_per_atom": 0.93, "mean_states_per_eV_per_atom_in_ranges_from_the_fermi_level": {"−1.5 to 0 eV": 1.1, "−0.3 to 0 eV": 0.84, "0 to 0.3 eV": 1.06, "0 to 1.5 eV": 0.9}, "shares_at_the_fermi_level_percent": {"Co 3d": 80, "La 5d": 7, "B 2p": 3, "La 4f": 2, "the rest": 9}, "states_at_the_fermi_level_per_eV_per_atom_of_its_element": {"La 5d": 0.38, "La 4f": 0.1, "Co 3d": 1.03, "B 2p": 0.23}}, "ground_state": {"method": "r²SCAN", "program": "our DFT code", "energy_above_hull_meV_per_atom": 94, "magnetic_order": "ferromagnetic"}, "notes_on_the_results": {"notes": ["Within 1.5 eV of the Fermi level the density of states, per eV and atom and averaged over about 0.1 eV, is highest (1.91) at the lower end of that range. Within 1.5 eV of the Fermi level it is lowest (0.49) at the upper end of that range."]}, "run_times": {"this_property": ["Our DFT code, r²SCAN single point with density of states (18 atoms, 256 k-points, 1,575-point k-mesh for the density of states, spin-polarised): 70 s on 16 vCPUs (AMD EPYC)."]}}